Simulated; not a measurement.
{"formula": "Bi2O3", "space_group": "P2_1/c", "property": "lattice thermal conductivity", "of": {"temperature_K": 300}, "method": {"name": "the phonons' Boltzmann equation with three-phonon, four-phonon and isotope scattering, and wave-like tunnelling between branches, on forces from r²SCAN", "program": "The DFT code, phono3py 4.13 and FourPhonon 1.3, with our own scripts for the force constants", "known_error": "In our test of r²SCAN near 300 K on 7 crystals with such strongly damped phonons, it was typically a factor of 1.4 from the measured value, and mostly too low."}, "notes": ["The conductivity is a mean over directions, for the perfect lattice as it is at 0 K, whether or not that survives to this temperature.", "The force constants were fitted to the forces in 70 randomly displaced supercells, with Born charges found by perturbation theory with r²SCAN.", "The strongest bonds set the cubic forces' share, which says little of a loosely held atom.", "The carriers' medians are weighted by the heat that each mode carries, and that of the free path needn't be the product of the other two. These medians follow whichever modes still carry the heat, so more scattering can raise them.", "Branches are counted from the lowest at each wavevector.", "The phonons' mesh has 125 wavevectors, and a listed mode's share of the heat is that of all its equivalent wavevectors together. The modes nearest Γ also stand for the longer waves that the mesh misses, so their shares, and those of the lowest frequencies, depend on the mesh.", "Tunnelling between branches is in the conductivity, and is left out of the shares of the heat and of the medians.", "An element's sites are numbered in the order in which the structure lists them.", "Wavevectors q are in the reciprocal axes of the conventional cell.", "The vibrations are calculated without spin–orbit coupling, which can shift them with such heavy atoms.", "The remaining notes are on the crystal's structure and ground state.", "With spin–orbit coupling a gap in r²SCAN is usually too narrow, so it needn't be nearer the real one than the gap without."], "caution": "Some of these results are doubtful; see the notes after them.", "values": {"conductivity_W_per_m_K": 0.97, "conductivity_by_axis_W_per_m_K": {"a": 0.81, "b": 1.2, "c": 0.94}, "principal_conductivities_W_per_m_K": [0.79, 0.95, 1.2], "isotopically_pure_conductivity_W_per_m_K": 0.97, "conductivity_in_100_nm_grains_W_per_m_K": 0.88, "conductivity_by_axis_within_one_100_nm_grain_W_per_m_K": {"a": 0.71, "b": 1.1, "c": 0.83}, "frequency_below_which_heat_is_carried_in_100_nm_grains_cm-1": {"50%": 29, "90%": 262}, "percent_of_heat_by_the_lowest_three_branches_in_100_nm_grains": 58, "lattice_thermal_diffusivity_mm2_per_s": 0.46, "isochoric_heat_capacity_MJ_per_m3_K": 2.09, "heat_carriers": {"median_free_path_nm": 12, "median_speed_km_per_s": 1.5, "median_lifetime_ps": 7.7, "percent_of_heat_capacity_that_carries_half_the_heat": 0.49}, "frequency_below_which_heat_is_carried_cm-1": {"50%": 24, "90%": 221}, "percent_of_heat_by_frequency_cm-1": {"0 to 50": 75, "50 to 100": 8, "100 to 150": 3, "150 to 200": 3, "200 to 250": 3, "250 to 300": 1, "300 to 350": 2, "350 to 400": 2, "over 400": 4}, "percent_of_heat_by_branch": {"1": 28, "2": 21, "3": 16, "4": 3, "5": 3, "6": 1, "7 to 120": 29}, "modes_that_carry_the_most_heat": [{"branch": 1, "at": "q = (1/5, 0, 0)", "equivalent_wavevectors": 2, "frequency_cm-1": 11, "speed_km_per_s": 1.8, "lifetime_ps": 52, "percent_of_heat": 5.7}, {"branch": 1, "at": "q = (0, 0, 1/5)", "equivalent_wavevectors": 2, "frequency_cm-1": 12, "speed_km_per_s": 1.8, "lifetime_ps": 49, "percent_of_heat": 4.8}, {"branch": 3, "at": "q = (1/5, 0, −1/5)", "equivalent_wavevectors": 2, "frequency_cm-1": 23, "speed_km_per_s": 2.4, "lifetime_ps": 20, "percent_of_heat": 3.7}, {"branch": 3, "at": "q = (1/5, 0, 0)", "equivalent_wavevectors": 2, "frequency_cm-1": 18, "speed_km_per_s": 2.5, "lifetime_ps": 17, "percent_of_heat": 3.3}, {"branch": 2, "at": "q = (1/5, 0, 0)", "equivalent_wavevectors": 2, "frequency_cm-1": 13, "speed_km_per_s": 1.7, "lifetime_ps": 29, "percent_of_heat": 2.7}, {"branch": 2, "at": "q = (0, 0, 1/5)", "equivalent_wavevectors": 2, "frequency_cm-1": 13, "speed_km_per_s": 1.9, "lifetime_ps": 24, "percent_of_heat": 2.6}, {"branch": 3, "at": "q = (0, 0, 1/5)", "equivalent_wavevectors": 2, "frequency_cm-1": 18, "speed_km_per_s": 2.6, "lifetime_ps": 12, "percent_of_heat": 2.5}, {"branch": 2, "at": "q = (0, 1/5, 1/5)", "equivalent_wavevectors": 4, "frequency_cm-1": 20, "speed_km_per_s": 1.7, "lifetime_ps": 11, "percent_of_heat": 2.3}], "heat_capacity_weighted_anharmonic_linewidth_percent_of_frequency": 5.7, "cubic_forces_at_classical_thermal_displacements_percent_of_harmonic": 15, "four_phonon_percent_of_heat_carrying_phonons_scattering": 13, "tunnelling_percent_of_conductivity": 48}, "structure": {"cell": {"a": 9.309, "b": 7.342, "c": 10.114, "beta": 102.54}, "sites": [["Bi", "4e", 0.073, 0.1275, 0.1643], ["Bi", "4e", 0.2103, 0.5943, 0.0732], ["Bi", "4e", 0.2909, 0.1152, 0.9335], ["Bi", "4e", 0.4149, 0.5958, 0.8189], ["O", "4e", 0.0712, 0.1324, 0.825], ["O", "4e", 0.2163, 0.5614, 0.5748], ["O", "4e", 0.2217, 0.0466, 0.3434], ["O", "4e", 0.2683, 0.1966, 0.6136], ["O", "4e", 0.3068, 0.6419, 0.2838], ["O", "4e", 0.4187, 0.6481, 0.0304]], "relaxed_in": "r²SCAN", "starting_structure": "a calculated one from the Materials Project"}, "ground_state": {"method": "r²SCAN", "program": "dft", "energy_above_hull_meV_per_atom": 10, "magnetic_order": "none"}, "notes_on_the_results": {"notes": ["The direction of the lowest principal value lies 10° from the normal to b and c.", "The conductivity would be 8% higher without four-phonon scattering, and unchanged in the relaxation-time approximation.", "Our own correction for the longest sound waves, which phono3py's mesh samples poorly, gives 9% of the conductivity.", "The grains' walls are taken to scatter every phonon. The conductivity in grains includes 0.47 W/(m K) of tunnelling, which was calculated again with the walls' scattering added to the modes' widths. The values by axis within one grain include tunnelling.", "Tunnelling isn't calculated again for the mean values without four-phonon scattering and with one isotope of each element, but is held at 0.47 W/(m K).", "By the fitted force constants, the lowest optical mode at Γ is 33 cm⁻¹, with 91% of its kinetic energy on Bi (41% on Bi3 and 25% on Bi2); and the lowest mode of the waves that double the cell, at q = (1/2, 0, 0), is 25 cm⁻¹, with 92% of its kinetic energy on Bi (32% on Bi3 and 31% on Bi2). Under 40 cm⁻¹ the fit can be off by tens of cm⁻¹, and can hide a weak instability. A mode can be low because its atoms are heavy, so these shares needn't show which atom is held most loosely.", "At 300 K its phonons are strongly damped. Heat then also shifts their frequencies, which is left out, and can change the value by a third or more.", "A separate calculation of its harmonic spectrum, by frozen waves, found no imaginary mode at its own wavevectors.", "The remaining notes are on the crystal's structure and ground state.", "The crystal lies 10 meV per atom above another structure of this formula, a measured one (COD 1526458) in space group P2_1/c too but with its atoms arranged differently.", "The ground state's band edges weren't searched for again with spin–orbit coupling, so its gap with that may be too wide.", "Without spin–orbit coupling, a wide gap in r²SCAN of an oxide of Bi is typically within about 10% of the measured edge of absorption."]}, "run_times": {"this_property": ["Drawing of randomly displaced supercells: 4 s on 4 vCPUs (AMD EPYC).", "r²SCAN single point, 74 runs: from 9 s (120 atoms, 1 k-point) to 95 s (200 atoms, 4 k-points) on 16 vCPUs, summing to 32 min.", "r²SCAN DFPT permittivity and Born charges with their ground state (40 atoms, 24 k-points, further k-points of its own for the field's response): 85 s on 16 vCPUs (AMD EPYC).", "phono3py and FourPhonon, phonon Boltzmann transport with three-phonon scattering and randomly sampled four-phonon processes, after a fit of force constants to given forces (40 atoms, 125 three-phonon q-points): 12 min on 16 vCPUs (AMD EPYC).", "Together these used 12 vCPU-hours."]}}